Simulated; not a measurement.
{"formula": "EuPd2Si2", "space_group": "I4/mmm", "property": "relaxed structure and ground state", "method": {"name": "PBE+D3", "program": "dft", "in_general": "The crystal is relaxed with density functional theory in a plane-wave PAW code, using PBE+D3, with spin. That is PBE, a GGA functional, with the D3(BJ) correction for dispersion forces. DFT starts from a learned potential's guess (PET-MAD or PET-OMat) where that lies near the starting structure, and from the starting structure too where the guess goes far. A few collinear magnetic orders are tried wherever a moment survives, and the relaxation keeps the starting symmetry unless such an order lowers it. All this is at 0 K, for perfectly ordered crystals, without zero-point energy, spin–orbit coupling or a Hubbard U."}, "notes": ["Eu's 4f electrons are in the valence. Functionals often place such levels poorly, and we haven't tested PBE+D3 on them."], "values": {"volume_Å3_per_atom": 17.27, "density_g_per_cm3": 8.1, "formation_energy_eV_per_atom": -0.883, "band_gap_eV": 0.0, "magnetic_order": "antiferromagnetic", "net_spin_moment_μB_per_formula_unit": 0.0, "largest_atomic_spin_moment_μB": 6.61}, "structure": {"cell": {"a": 4.167, "c": 9.945}, "sites": [["Eu", "2a", 0, 0, 0], ["Pd", "4d", 0, 0.5, 0.25], ["Si", "4e", 0, 0, 0.3812]], "relaxed_in": "PBE+D3", "starting_structure": "a calculated one from the Materials Project", "before_relaxation": {"space_group": "I4/mmm", "cell": {"a": 4.237, "c": 9.953}, "sites": [["Eu", "2a", 0, 0, 0], ["Pd", "4d", 0, 0.5, 0.25], ["Si", "4e", 0, 0, 0.3785]]}}, "notes_on_the_results": {"notes": ["Relaxed EuPd₂Si₂: space group I4/mmm, 5 atoms in the primitive cell, 17.27 Å³ per atom, 8.10 g/cm³", "Neighbours: Eu has 8 Si at 3.17 Å and 8 Pd at 3.24 Å [2 more Si at 3.79 Å]. Pd has 4 Si at 2.46 Å, 4 Pd at 2.95 Å and 4 Eu at 3.24 Å. Si has 1 Si at 2.36 Å, 4 Pd at 2.46 Å and 4 Eu at 3.17 Å [1 more Eu at 3.79 Å].", "Formation energy: −0.883 eV per atom, from bcc Eu (space group Im-3m, antiferromagnetic in PBE+D3), fcc Pd (space group Fm-3m) and Si (space group Fd-3m).", "Magnetism: antiferromagnetic, with no net moment. Spins are parallel out to 4.17 Å, and opposed in all of the Eu–Eu pairs at 5.78 Å and in none at 5.89 Å. The spins form alternating (001) layers, 5.0 Å apart. The moments within atomic spheres, whose radii are about 0.4 of each atom's shortest bond and so grow with it, are Eu ±6.61 μB.", "This is the lowest state found from four collinear starts. On the structure relaxed from parallel spins, rougher runs with fewer k-points give the states these energies in meV per Eu, by the share of Eu–Eu pairs that are opposed: this order (none at 4.17 Å and all at 5.77 Å), −17.0; half at 4.17 Å and half at 5.77 Å, −8.7; all at 4.17 Å and half at 5.77 Å, −6.5; parallel, 0. With each relaxed and with the full k-points, this state lies 12.1 meV per Eu below parallel spins.", "Band gap (PBE+D3): none, so it is a metal. The density of states at the Fermi level, averaged over about 0.1 eV, is 0.92 per eV per atom."]}, "run_times": {"this_calculation": ["PBE+D3 single point, 11 runs (spin-polarised): from 5 s (5 atoms, 432 k-points, light settings) to 20 s (10 atoms, 256 k-points, light settings) on 4 vCPUs (AMD EPYC), summing to 1.9 min.", "PBE+D3 relaxation (5 atoms, 512 k-points, spin-polarised, 6 steps): 11 s on 4 vCPUs (AMD EPYC).", "PBE+D3 relaxation, 2 runs (spin-polarised, 5 steps): 10 s (10 atoms, 576 k-points) and 20 s (5 atoms, 1,125 k-points) on 16 vCPUs.", "PBE+D3 single point with band energies (10 atoms, 576 k-points, bands at 144 k-points, spin-polarised): 11 s on 16 vCPUs (AMD EPYC).", "s-dftd3, D3 dispersion energies at several volumes (5 atoms): 1 s on 4 vCPUs (AMD EPYC).", "Together these used 19 vCPU-minutes."]}}